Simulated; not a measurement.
{"formula": "VO2", "space_group": "Pnma", "property": "surface energy and work function", "of": {"face": "(1 0 1)", "termination": "O, with VO at 0.51 Å beneath it as cut"}, "method": {"name": "r²SCAN on a slab", "program": "dft", "known_error": "In our r²SCAN tests on four faces of Fe and Ni, work functions were 0.25 to 1.0 eV too low, and Fe's mean surface energy matched measurement; other magnets' are untested."}, "notes": ["The slab was started in the crystal's magnetic order, and no other was tried at the face.", "The surface stress is rough: in our test on one face of a metal, it went from 0.8 to 1.9 N/m with the mesh and the thickness.", "The moments are sizes, for each element's outermost atoms, however deep those lie. Each is within a sphere whose radius is about 0.4 of its atom's shortest bond, so a change in that bond at the face changes the value by that alone.", "The cut breaks 6.7 V–O (1.84 Å) bonds per nm², for the two new faces together.", "The slab's atoms weren't shaken in DFT, so any distortion that orders the orbitals at the face may have been missed. In our tests with a U on six faces whose ions have a choice of orbitals, shaking lowered two surface energies, by 12 and 23%.", "The slab is bare and stoichiometric. A learned potential (PET-OMat) chose its cut and starting positions, from which r²SCAN relaxed it. A reconstruction may have been missed, and no other thickness was tried.", "The remaining notes are on the crystal's structure and ground state.", "A real form can lie above another if it is made at high pressure or temperature. DFT can also misrank two forms, as r²SCAN puts rutile above anatase, and hcp Co above bcc.", "Without a U, r²SCAN can turn an insulating oxide or halide with moments into a metal.", "r²SCAN can give a metal moments that are too large, or that the real one lacks, and can choose the wrong order."], "caution": "Some of these results are doubtful; see the notes after them.", "values": {"surface_energy_J_per_m2": 0.53, "work_function_eV": 6.04, "tensile_surface_stress_averaged_over_directions_N_per_m": -1.9, "outer_atoms_move_out_from_slab_middle_A": {"O": {"least": 0.02, "greatest": 0.22}}, "moment_within_spheres_of_topmost_atoms_μB": {"V": 0.78}, "their_moment_within_spheres_in_the_crystal_μB": {"V": 0.85}}, "measured": ["Measured on VO2 (P21/c): work function 4.81 eV."], "structure": {"cell": {"a": 9.291, "b": 2.835, "c": 4.804}, "sites": [["V", "4c", 0.1371, 0.25, 0.0932], ["O", "4c", 0.2675, 0.25, 0.3803], ["O", "4c", 0.4778, 0.25, 0.713]], "relaxed_in": "r²SCAN", "starting_structure": "a measured one from the Crystallography Open Database", "slab": {"atoms": 72, "thickness_A": 12.8, "surface_cell": {"a": 5.67, "b": 10.46, "gamma": 90.0}}}, "ground_state": {"method": "r²SCAN", "program": "dft", "energy_above_hull_meV_per_atom": 68, "magnetic_order": "ferromagnetic"}, "notes_on_the_results": {"notes": ["Relaxing doubles the face's cell.", "In r²SCAN+U (U = 1 eV on V) the crystal is a metal. Here it's relaxed and cut without the U, which our slabs keep only for closed shells, or for magnets with a clear gap. The slab's d or f electrons may still have settled in other orbitals than the crystal's, which isn't checked directly.", "The remaining notes are on the crystal's structure and ground state.", "Its volume ends 6% smaller than in the measured structure from which it began, which is beyond the usual error.", "The crystal lies 68 meV per atom above another structure of this formula, a measured one (COD 1530870) in space group C2/m."]}, "run_times": {"this_property": ["The learned potential PET-OMat, first guess at the structure, which DFT may not use (12 atoms): 13 s on 4 vCPUs (Intel Xeon).", "The learned potential PET-OMat, screening and relaxations of candidate slabs, 3 runs (at most 96 atoms): from 36 s (1 face) to 7.3 min (14 faces) on 16 vCPUs (AMD EPYC), summing to 9.2 min.", "r²SCAN relaxation in a fixed cell, 3 runs (spin-polarised, cell with vacuum): from 37 s (24 atoms, 104 k-points, 6 steps) to 6.1 min (72 atoms, 28 k-points, 13 steps) on 16 vCPUs (AMD EPYC), summing to 9.8 min.", "r²SCAN single point, 6 runs (spin-polarised): from 23 s (12 atoms, 1,680 k-points) to 4.5 min (72 atoms, 60 k-points, cell with vacuum) on 16 vCPUs (AMD EPYC), summing to 9.5 min.", "Together these used 7.6 vCPU-hours.", "These runs were for 3 cuts of its faces together."]}}